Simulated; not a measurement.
{"formula": "Sc3MnCu2", "space_group": "P4/mmm", "property": "relaxed structure and formation energy", "method": {"name": "r²SCAN", "program": "dft", "known_error": "On magnetic metals in our tests, it missed measured formation enthalpies by 0.08 eV per atom and volumes by 2% on average. Its competing phases and elements may have used any of our builds. Put on one zero, their energies agreed within 0.13 meV per atom in nine of ten, but about one magnetic run in fifty ended in another state."}, "notes": ["A learned potential took the relaxation's first steps, and DFT finished it. No distortion of lower symmetry was looked for, except any that an order of spins or orbitals brings, so the crystal may be unstable against one.", "The hull is built from a list of measured and predicted phases of these elements, in the same method. Most of those were relaxed by a learned potential and then loosely by DFT, which in a few left the potential's cell as it was.", "In our tests the cohesive energies of 22 transition metals missed by 0.4 eV per atom on average, and a compound carries its elements' errors in proportion.", "The states at the Fermi level are averaged over about 0.1 eV.", "A label such as Sc1 counts that element's sites, in the structure's order.", "The formation energy is relative to hcp Sc (ferromagnetic in r²SCAN, unlike the real metal; the moments lower that metal by about 40 meV per Sc atom), antiferromagnetic δ-Mn (lower in r²SCAN than its usual form) and fcc Cu.", "Our list of phases has no other structure of this formula, so none was compared.", "r²SCAN can give a metal moments that are too large, or that the real one lacks, and can choose the wrong order."], "caution": "Some of these results are doubtful; see the notes after them.", "values": {"formation_energy_eV_per_atom": -0.186, "energy_above_hull_meV_per_atom": 35, "cohesive_energy_eV_per_atom": 4.04, "band_gap_eV": 0.0, "states_at_fermi_level_per_eV_per_atom": 0.59, "unenhanced_sommerfeld_coefficient_mJ_per_K2_per_mol_of_atoms": 1.4, "density_g_per_cm3": 4.93, "volume_Å3_per_atom": 17.78, "magnetic_order": "antiferromagnetic", "kind_of_order_is_decided_in_this_method": true, "net_moment_μB_per_formula_unit": 0.0, "dimensions_of_bonding": 3, "is_polar": false, "nearest_neighbours_Å": {"Sc–Cu": 2.78, "Sc–Mn": 2.94}, "neighbours": {"Sc1": "8 Cu at 2.83 Å and 6 Sc at 3.24 Å", "Sc2": "4 Cu at 2.78 Å, 4 Mn at 2.94 Å and 6 Sc (5 at 3.24 and 1 at 3.68 Å)", "Mn": "8 Sc at 2.94 Å and 4 Mn at 3.24 Å", "Cu": "8 Sc (4 at 2.78 and 4 at 2.83 Å) and 5 Cu (4 at 3.24 and 1 at 3.32 Å)"}, "shortest_distances_of_other_pairs_Å": {"Mn–Cu": 3.42}, "lowest_mixture_of_other_formulas": [{"formula": "ScCu", "space_group": "Pm-3m", "share_of_atoms": 0.5, "formation_energy_eV_per_atom": -0.27, "structure_is_from": "the Materials Project"}, {"formula": "Sc2Cu", "space_group": "Pnma", "share_of_atoms": 0.25, "formation_energy_eV_per_atom": -0.205, "structure_is_by_analogy": true}, {"formula": "ScMn2", "space_group": "Fd-3m", "share_of_atoms": 0.25, "formation_energy_eV_per_atom": -0.138, "structure_is_by_analogy": true}], "energy_above_that_mixture_meV_per_atom": 35}, "structure": {"cell": {"a": 3.24, "c": 10.16}, "sites": [["Sc", "1a", 0, 0, 0], ["Sc", "2g", 0, 0, 0.3188], ["Mn", "1d", 0.5, 0.5, 0.5], ["Cu", "2h", 0.5, 0.5, 0.1632]], "relaxed_in": "r²SCAN", "before_relaxation": {"source": "a calculated one from the Alexandria database", "space_group": "P4/mmm", "cell": {"a": 3.239, "c": 9.959}, "sites": [["Sc", "1a", 0, 0, 0], ["Sc", "2g", 0, 0, 0.3322], ["Mn", "1d", 0.5, 0.5, 0.5], ["Cu", "2h", 0.5, 0.5, 0.1657]]}}, "notes_on_the_results": {"notes": ["In its magnetic order, a distortion strains the crystal by up to 1.4%, which is averaged out in the structure that is given."]}, "run_times": {"relaxation_and_ground_state": ["The learned potential PET-OMat, first guess at the structure, which DFT may not use (6 atoms): 9 s on 4 vCPUs (Intel Xeon).", "r²SCAN single point, 8 runs (spin-polarised): from 7 s (6 atoms, 100 k-points) to 27 s (6 atoms, 864 k-points) on 4 vCPUs, summing to 2.4 min.", "r²SCAN single point, 6 runs (spin-polarised): from 8 s (12 atoms, 200 k-points, light settings) to 30 s (24 atoms, 144 k-points, light settings) on 16 vCPUs (AMD EPYC), summing to 1.9 min.", "r²SCAN relaxation, 3 runs (spin-polarised): from 14 s (6 atoms, 392 k-points, 6 steps) to 49 s (12 atoms, 440 k-points, 7 steps) on 16 vCPUs (AMD EPYC), summing to 85 s.", "r²SCAN single point with band energies (12 atoms, 440 k-points, bands at 182 k-points, spin-polarised): 27 s on 16 vCPUs (AMD EPYC).", "Together these used 70 vCPU-minutes."]}}